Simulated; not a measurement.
{"formula": "HgGaF6", "space_group": "P-1", "property": "refractive index and optical absorption", "method": {"name": "r²SCAN by independent particles, moved to HSE06's gap, without excitons, local fields, phonons or spin–orbit coupling", "program": "dft", "known_error": "We have no test on magnets, and in our tests on 54 other crystals with direct gaps over 1.2 eV, it missed the refractive index measured below the gap by 3% on average."}, "notes": ["The onsets share the error of HSE06's gap. We have no test on such magnets, and in our tests on 44 magnetic insulators of 3d metals HSE06 missed the measured gap by 0.7 eV on average.", "Coordinates of k are in the reciprocal axes of the conventional cell.", "The remaining notes are on the crystal's structure and ground state.", "r²SCAN can choose the wrong magnetic order, or give one to a crystal that really has none."], "caution": "Some of these results are doubtful; see the notes after them.", "structure": {"cell": {"a": 5.027, "b": 5.084, "c": 5.453, "alpha": 64.2, "beta": 89.09, "gamma": 60.81}, "sites": [["Hg", "1a", 0, 0, 0], ["Ga", "1f", 0.5, 0, 0.5], ["F", "2i", 0.1165, 0.1522, 0.2588], ["F", "2i", 0.254, 0.1692, 0.7337], ["F", "2i", 0.4409, 0.4226, 0.2829]], "relaxed_in": "r²SCAN", "starting_structure": "a calculated one from the Alexandria database"}, "values": {"refractive_index_at_long_wavelengths": 1.9, "electronic_permittivity": 3.6, "refractive_index_at_589_nm": 2.18, "refractive_index_at_589_nm_by_polarisation": {"at 60° from b": 1.48, "at 27° from c": 2.32, "at 34° from a": 2.6}, "birefringence_at_long_wavelengths": 0.526, "birefringence_at_589_nm": 1.123, "abbe_number": null, "onset_of_direct_absorption_at_1_per_μm_eV": 1.9, "onset_above_band_gap_eV": 0.16, "onset_of_direct_absorption_at_10_per_μm_eV": 2.32, "direct_absorption_at_589_nm_per_μm": 7.4, "efficiency_of_an_ideal_solar_cell_0.5_μm_thick_by_direct_absorption_percent": 22.3}, "ground_state": {"method": "r²SCAN", "program": "dft", "energy_above_hull_meV_per_atom": 68, "magnetic_order": "ferromagnetic", "kind_of_order_is_decided_in_this_method": false}, "notes_on_the_results": {"notes": ["Every transition is moved up by 1.15 eV, which makes the least direct gap 1.86 eV, as in HSE06. The band gap in HSE06 is 1.74 eV, and without phonons nothing is absorbed between the two.", "The transition across r²SCAN's least direct gap, at a point near k = (0.09, 0.37, 0.54), is weak: its Kane energy 2|p|²/m is 0.01 eV, as a mean over polarisations. No transition at that point up to 3.0 eV higher has a mean Kane energy of 1 eV.", "Some polarisation reaches 1 per μm at 1.86 eV, and at 1.95 eV all of them do, a spread of 0.09 eV. The first polarisation lies at 29° from b and the last at 35° from c, 75° apart.", "Up to 9 eV, the mean ε₂, smoothed by 0.1 eV, has peaks of 3.3 at 2.7 eV, 3.9 at 3.6 eV and 1.2 at 8.3 eV.", "Light of 589 nm lies above the direct gap, so the index there is the real part of a complex one, which we haven't tested and which can change fast with the wavelength. The mean index rises by 0.0746 from 656 to 486 nm, for an Abbe number of 15.6, which doesn't count, since the crystal absorbs at or near those wavelengths.", "Sunlight (AM1.5G) offers 21.5 mA/cm² above the band gap of 1.74 eV, of which a film 500 nm thick on a mirror, with no reflection at its front, absorbs 16.9 by direct transitions. With only the radiative loss of a perfect absorber with that gap, a film's efficiency would be 22.3%. That is as uncertain as the absorption near the edge.", "The shift exceeds the gap that it corrects, so the strength of the absorption near the edge is uncertain. Where that absorption is strong, the index is uncertain too, even at long wavelengths. In a magnet one shift for all transitions is crude, and those within an ion's own shell, which colour many such crystals, are missing. If p, d or f levels of Hg form a band edge, spin–orbit coupling mixes them, which can brighten a weak or forbidden transition, though not one that parity forbids, and can shrink the spread between polarisations.", "The remaining notes are on the crystal's structure and ground state.", "The magnetic order is undecided, since the lowest states are too close to rank with confidence.", "The gap depends on the order: in r²SCAN and on the same k-points, another state, with opposed spins and no net moment, has a gap that is 0.20 eV wider.", "At its size, the gap in r²SCAN is typically 20 to 40% too narrow, by our tests, and can be under half the real one."]}, "run_times": {"this_property": ["HSE06 single point with band energies (8 atoms, 4×4×4 k-mesh, bands at 3 k-points, spin-polarised): 16 s on 16 vCPUs (Intel Xeon).", "r²SCAN single point with independent-particle optics (8 atoms, 384 k-points, 192-point k-mesh for the optics, 62 bands, k·p interpolation between the k-points, spin-polarised): 42 s on 16 vCPUs (Intel Xeon).", "r²SCAN single point with independent-particle optics (8 atoms, 384 k-points, 1 k-point for the optics, 11 empty bands, spin-polarised): 33 s on 16 vCPUs (Intel Xeon).", "Together these used 24 vCPU-minutes."]}}